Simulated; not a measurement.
{"formula": "La5In4Ga", "space_group": "P4/mmm", "property": "Bader charges", "method": {"name": "r²SCAN, with Bader's analysis of the density", "program": "our DFT code", "known_error": "In our tests on over 100 crystals, our DFT code's and VASP's mean charges of an element differed by 0.01 e in the median, and by about 0.3 e at most, in perchlorates, where our DFT code's match a calculation with all the electrons."}, "notes": ["A Bader charge is not an oxidation state: in a salt it's usually smaller, and in an alloy it also counts how the atoms share the space.", "Our own script averages the atoms' charges, and gives any maximum of the density on a bond between two like atoms of a non-metal or metalloid to those atoms.", "Electrons between the atoms, as in an electride, count as an atom's unless the density has a maximum there."], "structure": {"cell": {"a": 3.888, "c": 19.927}, "sites": [["La", "1a", 0, 0, 0], ["La", "2g", 0, 0, 0.205], ["La", "2g", 0, 0, 0.409], ["In", "2h", 0.5, 0.5, 0.1026], ["In", "2h", 0.5, 0.5, 0.3066], ["Ga", "1d", 0.5, 0.5, 0.5]], "relaxed_in": "r²SCAN", "starting_structure": "a calculated one from the Alexandria database"}, "values": {"mean_charges_e": {"La": 1.19, "In": -1.17, "Ga": -1.27}, "mean_basin_volumes_Å3": {"La": 26.1, "In": 35.2, "Ga": 30.2}}, "ground_state": {"method": "r²SCAN", "program": "our DFT code", "energy_above_hull_meV_per_atom": 32, "magnetic_order": "none"}, "run_times": {"this_property": ["Our DFT code, r²SCAN single point with Bader charges (10 atoms, 324 k-points): 35 s on 4 vCPUs (AMD EPYC)."]}}